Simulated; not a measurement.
{"formula": "Ba2SnS4", "space_group": "Ama2", "property": "electronic permittivity and Born charges", "method": {"name": "HSE06 perturbation theory, with the ions held, on the structure from r²SCAN+rVV10", "program": "dft", "known_error": "In our tests of HSE06 on 19 crystals without moments, the electronic permittivity was typically 2% from the measured one, and at worst 35% too low."}, "notes": ["The indices and the reflectance, at normal incidence, hold well below the gap and above the vibrations, and the polarisability is by Clausius and Mossotti's relation. A single permittivity is a mean over directions, and the single index and the reflectance follow from the mean electronic permittivity. The principal indices are listed lowest first, and the birefringence is their spread.", "Tensors have x along a and y in the plane of a and b, and a Born tensor is that of the atom at its site's listed position, with a row for each direction of the field. An element's sites are numbered in the structure's order.", "The structure's stability wasn't tested in HSE06.", "The values leave out spin–orbit coupling.", "The remaining notes are on the crystal's structure and ground state.", "The gap in r²SCAN+rVV10 is typically 20 to 30% too narrow, by our tests."], "caution": "The crystal's structure or ground state is in some doubt; see the notes after the results.", "values": {"electronic_permittivity": 4.57, "refractive_index": 2.14, "principal_refractive_indices": [2.095, 2.141, 2.178], "birefringence": 0.082, "reflectance_below_the_gap": 0.132, "electronic_polarisability_Å3_per_formula_unit": 27.2, "electronic_permittivity_tensor": [[4.59, 0, 0], [0, 4.39, 0], [0, 0, 4.74]], "born_charges_e": [{"site": "Ba1", "mean": 2.63, "tensor": [[2.95, 0.43, 0], [0.29, 2.63, 0], [0, 0, 2.3]]}, {"site": "Ba2", "mean": 2.68, "tensor": [[2.36, 0, 0], [0, 2.37, 0.24], [0, -0.14, 3.32]]}, {"site": "Sn", "mean": 2.93, "tensor": [[2.87, 0, 0], [0, 2.82, -0.13], [0, -0.21, 3.1]]}, {"site": "S1", "mean": -2.19, "tensor": [[-2.02, 0, 0], [0, -2.23, 0.11], [0, 0.11, -2.32]]}, {"site": "S2", "mean": -2.05, "tensor": [[-1.64, 0, 0], [0, -2.34, 0.27], [0, 0.21, -2.16]]}, {"site": "S3", "mean": -2.0, "tensor": [[-2.26, -0.06, 0.13], [0.02, -1.63, -0.23], [0.09, -0.13, -2.12]]}]}, "structure": {"cell": {"a": 10.34, "b": 10.694, "c": 7.582}, "sites": [["Ba", "4a", 0, 0, 0], ["Ba", "4b", 0.25, 0.1885, 0.4589], ["Sn", "4b", 0.25, 0.2795, 0.9715], ["S", "4b", 0.25, 0.0791, 0.8226], ["S", "4b", 0.25, 0.4335, 0.7413], ["S", "8c", 0.0591, 0.2819, 0.1529]], "relaxed_in": "r²SCAN+rVV10", "starting_structure": "a calculated one from the Open Quantum Materials Database"}, "ground_state": {"method": "r²SCAN+rVV10", "program": "dft", "energy_above_hull_meV_per_atom": 13, "magnetic_order": "none"}, "notes_on_the_results": {"notes": ["The remaining notes are on the crystal's structure and ground state.", "The crystal lies 13 meV per atom above another structure of this formula, one from the Materials Project in space group P2_1/c."]}, "run_times": {"this_property": ["HSE06 single point (14 atoms, 16 k-points): 34 s on 16 vCPUs (Intel Xeon).", "HSE06 DFPT permittivity and Born charges with their ground state (14 atoms, 16 k-points, further k-points of its own for the field's response): 56 s on 32 vCPUs (Intel Xeon).", "Together these used 39 vCPU-minutes."]}}